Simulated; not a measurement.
{"series": "A film of a tetragonal (P4mm) perovskite-type crystal (001), 17 cation planes thick, ending in BO₂, at the polar bulk's lattice, between Ru-ended RuAl(001) electrodes", "what_changes": "the film", "about": "These values are gathered from the members' own records, and the series may have further members that aren't given here. A pair of members is compared in the methods that have both. The methods disagree on it if two put it in opposite orders, each by more than any stated margin, and it's otherwise too close to tell if one is within that margin. Signs are counted likewise. A percentage is null where the mean size is within the margin. Agreement between methods doesn't show that they're right.", "quantities": [{"quantity": "the electron barrier at the top electrode, with the polarisation pointing towards it, with HSE06's band edges, in eV", "methods_and_checks": ["Each is a shorted, periodic stack at 0 K, relaxed in r²SCAN+rVV10 in VASP from one domain, with interfaces that the learned potential PET-MAD proposed. The other methods are single points on that structure. The electrodes are strained onto the film, by amounts and in cells that can differ between members. An alloy is one ordered arrangement. A stack with an electrode of pure Fe, Co or Ni has collinear spin, and any other has no spin, even if it's magnetic. A barrier is the distance from the Fermi level to the film's band edge, extrapolated to its outermost cations along the straight line of the electrostatic potential at its middle's atoms, whose slope is the field. In a polar (001) fluorite that line is fitted with a tail from each face, which falls to 31% a plane, so its field is the one that the middle would have without the faces' distortions. The values with HSE06's edges are r²SCAN+rVV10's, moved by HSE06's shift of the edge in the film's bulk, so for one bulk their changes are r²SCAN+rVV10's own. These ideal interfaces miss our marks against measured ones, which are rough, oxidised and full of defects. Our 52 barriers with HSE06's edges are a mean of 0.6 eV (28%) off, counting three that we couldn't calculate as wholly wrong, and their changes between electrodes 0.47 eV (94%), with 71% of signs right. In GaN the Fermi level always came out too near the valence band, by up to 1.2 eV. In our own tests, HSE06 in the whole stack differed from its edges alone by a mean of 0.15 eV, and by up to 0.7 (25%). An electrode twice as thick moved two stacks' barriers by up to 0.07 eV (3%), and Quantum ESPRESSO matched VASP's PBEsol barriers to a mean of 0.01 eV (under 1%). Faces of nearly the same energy can have very different barriers, and the search can miss a lower one. Between HfO₂, Hf₀.₅Zr₀.₅O₂ and ZrO₂ on one electrode, beyond the usual shift between those films, 30% of the barriers differed by over 0.25 eV (14% of their mean), and the worst by 2.5 eV, which can reverse the change on switching. So such a difference may come from the face that was found, and not from the film or electrode."]}, {"quantity": "the electron barrier at the top electrode, with the polarisation pointing towards it, in eV", "methods_and_checks": ["Each is a shorted, periodic stack at 0 K, relaxed in r²SCAN+rVV10 in VASP from one domain, with interfaces that the learned potential PET-MAD proposed. The other methods are single points on that structure. The electrodes are strained onto the film, by amounts and in cells that can differ between members. An alloy is one ordered arrangement. A stack with an electrode of pure Fe, Co or Ni has collinear spin, and any other has no spin, even if it's magnetic. A barrier is the distance from the Fermi level to the film's band edge, extrapolated to its outermost cations along the straight line of the electrostatic potential at its middle's atoms, whose slope is the field. In a polar (001) fluorite that line is fitted with a tail from each face, which falls to 31% a plane, so its field is the one that the middle would have without the faces' distortions. These ideal interfaces miss our marks against measured ones, which are rough, oxidised and full of defects. Our 52 barriers with HSE06's edges are a mean of 0.6 eV (28%) off, counting three that we couldn't calculate as wholly wrong, and their changes between electrodes 0.47 eV (94%), with 71% of signs right. In GaN the Fermi level always came out too near the valence band, by up to 1.2 eV. In our own tests, HSE06 in the whole stack differed from its edges alone by a mean of 0.15 eV, and by up to 0.7 (25%). An electrode twice as thick moved two stacks' barriers by up to 0.07 eV (3%), and Quantum ESPRESSO matched VASP's PBEsol barriers to a mean of 0.01 eV (under 1%). Faces of nearly the same energy can have very different barriers, and the search can miss a lower one. Between HfO₂, Hf₀.₅Zr₀.₅O₂ and ZrO₂ on one electrode, beyond the usual shift between those films, 30% of the barriers differed by over 0.25 eV (14% of their mean), and the worst by 2.5 eV, which can reverse the change on switching. So such a difference may come from the face that was found, and not from the film or electrode."]}, {"quantity": "the electron barrier at the top electrode, with the polarisation pointing away from it, with HSE06's band edges, in eV", "methods_and_checks": ["Each is a shorted, periodic stack at 0 K, relaxed in r²SCAN+rVV10 in VASP from one domain, with interfaces that the learned potential PET-MAD proposed. The other methods are single points on that structure. The electrodes are strained onto the film, by amounts and in cells that can differ between members. An alloy is one ordered arrangement. A stack with an electrode of pure Fe, Co or Ni has collinear spin, and any other has no spin, even if it's magnetic. A barrier is the distance from the Fermi level to the film's band edge, extrapolated to its outermost cations along the straight line of the electrostatic potential at its middle's atoms, whose slope is the field. In a polar (001) fluorite that line is fitted with a tail from each face, which falls to 31% a plane, so its field is the one that the middle would have without the faces' distortions. The values with HSE06's edges are r²SCAN+rVV10's, moved by HSE06's shift of the edge in the film's bulk, so for one bulk their changes are r²SCAN+rVV10's own. These ideal interfaces miss our marks against measured ones, which are rough, oxidised and full of defects. Our 52 barriers with HSE06's edges are a mean of 0.6 eV (28%) off, counting three that we couldn't calculate as wholly wrong, and their changes between electrodes 0.47 eV (94%), with 71% of signs right. In GaN the Fermi level always came out too near the valence band, by up to 1.2 eV. In our own tests, HSE06 in the whole stack differed from its edges alone by a mean of 0.15 eV, and by up to 0.7 (25%). An electrode twice as thick moved two stacks' barriers by up to 0.07 eV (3%), and Quantum ESPRESSO matched VASP's PBEsol barriers to a mean of 0.01 eV (under 1%). Faces of nearly the same energy can have very different barriers, and the search can miss a lower one. Between HfO₂, Hf₀.₅Zr₀.₅O₂ and ZrO₂ on one electrode, beyond the usual shift between those films, 30% of the barriers differed by over 0.25 eV (14% of their mean), and the worst by 2.5 eV, which can reverse the change on switching. So such a difference may come from the face that was found, and not from the film or electrode."], "members": [{"member": "BaTiO₃", "note": "Its cell has 16 Å², with an electrode strained by up to 6%. It has doubts on the k-mesh and spin. ", "HSE06's edges on r²SCAN+rVV10's line-up": 0.99}, {"member": "KNbO₃", "note": "Its cell has 16 Å², with an electrode strained by up to 6%. It has doubts on the k-mesh. "}, {"member": "PbTiO₃", "note": "Its cell has 15 Å², with an electrode strained by up to 8%. It has doubts on the k-mesh. ", "HSE06's edges on r²SCAN+rVV10's line-up": 1.18}]}, {"quantity": "the electron barrier at the top electrode, with the polarisation pointing away from it, in eV", "methods_and_checks": ["Each is a shorted, periodic stack at 0 K, relaxed in r²SCAN+rVV10 in VASP from one domain, with interfaces that the learned potential PET-MAD proposed. The other methods are single points on that structure. The electrodes are strained onto the film, by amounts and in cells that can differ between members. An alloy is one ordered arrangement. A stack with an electrode of pure Fe, Co or Ni has collinear spin, and any other has no spin, even if it's magnetic. A barrier is the distance from the Fermi level to the film's band edge, extrapolated to its outermost cations along the straight line of the electrostatic potential at its middle's atoms, whose slope is the field. In a polar (001) fluorite that line is fitted with a tail from each face, which falls to 31% a plane, so its field is the one that the middle would have without the faces' distortions. These ideal interfaces miss our marks against measured ones, which are rough, oxidised and full of defects. Our 52 barriers with HSE06's edges are a mean of 0.6 eV (28%) off, counting three that we couldn't calculate as wholly wrong, and their changes between electrodes 0.47 eV (94%), with 71% of signs right. In GaN the Fermi level always came out too near the valence band, by up to 1.2 eV. In our own tests, HSE06 in the whole stack differed from its edges alone by a mean of 0.15 eV, and by up to 0.7 (25%). An electrode twice as thick moved two stacks' barriers by up to 0.07 eV (3%), and Quantum ESPRESSO matched VASP's PBEsol barriers to a mean of 0.01 eV (under 1%). Faces of nearly the same energy can have very different barriers, and the search can miss a lower one. Between HfO₂, Hf₀.₅Zr₀.₅O₂ and ZrO₂ on one electrode, beyond the usual shift between those films, 30% of the barriers differed by over 0.25 eV (14% of their mean), and the worst by 2.5 eV, which can reverse the change on switching. So such a difference may come from the face that was found, and not from the film or electrode."], "members": [{"member": "BaTiO₃", "note": "Its cell has 16 Å², with an electrode strained by up to 6%. It has doubts on the k-mesh and spin. ", "PBEsol": 0.45, "LDA": 0.42, "RPBE": 0.49}, {"member": "KNbO₃", "note": "Its cell has 16 Å², with an electrode strained by up to 6%. It has doubts on the k-mesh. ", "r²SCAN+rVV10": 0.5, "PBEsol": 0.33, "LDA": 0.3, "RPBE": 0.36, "TASK": 0.67}, {"member": "PbTiO₃", "note": "Its cell has 15 Å², with an electrode strained by up to 8%. It has doubts on the k-mesh. ", "r²SCAN+rVV10": 0.65, "PBEsol": 0.48, "LDA": 0.44, "RPBE": 0.52, "TASK": 0.83}]}, {"quantity": "the upward polarisation in the film's middle, as a share of the bulk's at the same strain, after relaxing from the upward state", "methods_and_checks": ["Each is a shorted, periodic stack at 0 K, relaxed in r²SCAN+rVV10 in VASP from one domain, with interfaces that the learned potential PET-MAD proposed. The other methods are single points on that structure. The electrodes are strained onto the film, by amounts and in cells that can differ between members. An alloy is one ordered arrangement. A stack with an electrode of pure Fe, Co or Ni has collinear spin, and any other has no spin, even if it's magnetic. The barriers' changes on switching also miss our mark. Eight are a mean of 0.7 eV (130%) from measured ones, which is worse than guessing no change. SrRuO₃'s screening length on BaTiO₃ is 2.1 and 3.4 times two measured ones. An electrode twice as thick moved two stacks' changes by 0.05 eV (14 and 10%). Faces of nearly the same energy can have very different barriers, and the search can miss a lower one. Between HfO₂, Hf₀.₅Zr₀.₅O₂ and ZrO₂ on one electrode, beyond the usual shift between those films, 30% of the barriers differed by over 0.25 eV (14% of their mean), and the worst by 2.5 eV, which can reverse the change on switching. So such a difference may come from the face that was found, and not from the film or electrode."], "members": [{"member": "BaTiO₃", "note": "Its cell has 16 Å², with an electrode strained by up to 6%. It has doubts on the k-mesh and spin. "}, {"member": "KNbO₃", "note": "Its cell has 16 Å², with an electrode strained by up to 6%. It has doubts on the k-mesh. "}, {"member": "PbTiO₃", "note": "Its cell has 15 Å², with an electrode strained by up to 8%. It has doubts on the k-mesh. ", "r²SCAN+rVV10": 0.83}]}, {"quantity": "the top electrode's electron barrier with the polarisation pointing away from it, less that with it pointing towards it, in eV", "methods_and_checks": ["Each is a shorted, periodic stack at 0 K, relaxed in r²SCAN+rVV10 in VASP from one domain, with interfaces that the learned potential PET-MAD proposed. The other methods are single points on that structure. The electrodes are strained onto the film, by amounts and in cells that can differ between members. An alloy is one ordered arrangement. A stack with an electrode of pure Fe, Co or Ni has collinear spin, and any other has no spin, even if it's magnetic. A barrier is the distance from the Fermi level to the film's band edge, extrapolated to its outermost cations along the straight line of the electrostatic potential at its middle's atoms, whose slope is the field. In a polar (001) fluorite that line is fitted with a tail from each face, which falls to 31% a plane, so its field is the one that the middle would have without the faces' distortions. A cubic electrode on a perovskite starts from one registry in both polarities, and otherwise each polarity has its own lowest interfaces. A change in their bonding can outweigh the imperfect screening, and reverse the sign. The barriers' changes on switching also miss our mark. Eight are a mean of 0.7 eV (130%) from measured ones, which is worse than guessing no change. SrRuO₃'s screening length on BaTiO₃ is 2.1 and 3.4 times two measured ones. An electrode twice as thick moved two stacks' changes by 0.05 eV (14 and 10%). Faces of nearly the same energy can have very different barriers, and the search can miss a lower one. Between HfO₂, Hf₀.₅Zr₀.₅O₂ and ZrO₂ on one electrode, beyond the usual shift between those films, 30% of the barriers differed by over 0.25 eV (14% of their mean), and the worst by 2.5 eV, which can reverse the change on switching. So such a difference may come from the face that was found, and not from the film or electrode."]}, {"quantity": "the top electrode's effective screening length, in Å", "methods_and_checks": ["Each is a shorted, periodic stack at 0 K, relaxed in r²SCAN+rVV10 in VASP from one domain, with interfaces that the learned potential PET-MAD proposed. The other methods are single points on that structure. The electrodes are strained onto the film, by amounts and in cells that can differ between members. An alloy is one ordered arrangement. A stack with an electrode of pure Fe, Co or Ni has collinear spin, and any other has no spin, even if it's magnetic. A barrier is the distance from the Fermi level to the film's band edge, extrapolated to its outermost cations along the straight line of the electrostatic potential at its middle's atoms, whose slope is the field. In a polar (001) fluorite that line is fitted with a tail from each face, which falls to 31% a plane, so its field is the one that the middle would have without the faces' distortions. The effective screening length is ε₀ times the barrier's change on switching, over the displacement field's. A cubic electrode on a perovskite starts from one registry in both polarities, and otherwise each polarity has its own lowest interfaces. A change in their bonding can outweigh the imperfect screening, and reverse the sign. The barriers' changes on switching also miss our mark. Eight are a mean of 0.7 eV (130%) from measured ones, which is worse than guessing no change. SrRuO₃'s screening length on BaTiO₃ is 2.1 and 3.4 times two measured ones. An electrode twice as thick moved two stacks' changes by 0.05 eV (14 and 10%). Faces of nearly the same energy can have very different barriers, and the search can miss a lower one. Between HfO₂, Hf₀.₅Zr₀.₅O₂ and ZrO₂ on one electrode, beyond the usual shift between those films, 30% of the barriers differed by over 0.25 eV (14% of their mean), and the worst by 2.5 eV, which can reverse the change on switching. So such a difference may come from the face that was found, and not from the film or electrode."]}, {"quantity": "the field along the polarisation, in MV/cm", "methods_and_checks": ["Each is a shorted, periodic stack at 0 K, relaxed in r²SCAN+rVV10 in VASP from one domain, with interfaces that the learned potential PET-MAD proposed. The other methods are single points on that structure. The electrodes are strained onto the film, by amounts and in cells that can differ between members. An alloy is one ordered arrangement. A stack with an electrode of pure Fe, Co or Ni has collinear spin, and any other has no spin, even if it's magnetic. A barrier is the distance from the Fermi level to the film's band edge, extrapolated to its outermost cations along the straight line of the electrostatic potential at its middle's atoms, whose slope is the field. In a polar (001) fluorite that line is fitted with a tail from each face, which falls to 31% a plane, so its field is the one that the middle would have without the faces' distortions. A cubic electrode on a perovskite starts from one registry in both polarities, and otherwise each polarity has its own lowest interfaces. A change in their bonding can outweigh the imperfect screening, and reverse the sign. The barriers' changes on switching also miss our mark. Eight are a mean of 0.7 eV (130%) from measured ones, which is worse than guessing no change. SrRuO₃'s screening length on BaTiO₃ is 2.1 and 3.4 times two measured ones. An electrode twice as thick moved two stacks' changes by 0.05 eV (14 and 10%). Faces of nearly the same energy can have very different barriers, and the search can miss a lower one. Between HfO₂, Hf₀.₅Zr₀.₅O₂ and ZrO₂ on one electrode, beyond the usual shift between those films, 30% of the barriers differed by over 0.25 eV (14% of their mean), and the worst by 2.5 eV, which can reverse the change on switching. So such a difference may come from the face that was found, and not from the film or electrode."]}]}